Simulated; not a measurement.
{"formula": "C12H12Ho2N2O16", "space_group": "P-1", "property": "orbital make-up of the electronic states", "method": {"name": "r²SCAN+rVV10, with Löwdin's projections of the states", "program": "our DFT code", "known_error": "In our tests on 61 crystals, our DFT code and VASP agreed within 0.05 eV on a centre and 1 point on a share nine times in ten, but another choice of orbitals often changes a share by 10 to 60% of itself, and typically moves a centre by 0.1 eV, or by 0.3 for an early metal's d and 0.7 for a metal's p."}, "notes": ["Our DFT code projects the states on free atoms' orbitals, made orthogonal by Löwdin's method, and our own script averages over energy, so counts and shares are approximate.", "A shell's centre is the mean energy of the middle 80% of its filled states, over all its element's atoms, and its marks are the means around their 10% and 90% points. Its count includes its share of the bonds, so a formally empty shell has one too.", "What a shell has below the lowest energy that is counted, as in the 2s bands of N, O and F, is left out, so its count can be short.", "Energies are from the valence-band top, and states are counted down to −12 eV. A shell may have gaps between its marks, so its centre is a mean and needn't be a level. Weight in a distant band can pull a mark far out, and the centre too.", "The shares of the highest filled and the lowest empty state are means over any states that are degenerate with them. Those within 0.3 eV can differ, since a flatter band nearby can outweigh that state.", "The rest of the states lies in shells that aren't named, such as most elements' outer s, or in no orbital, as between the atoms. Most metals' empty p shells aren't projected on, so their neighbours' counts and shares take in part of that weight.", "The d shell of Ho is wide enough to take in part of the neighbours' states, so its weight in the filled states can be too high.", "The remaining notes are on the crystal's structure and ground state.", "Ho is calculated as trivalent, with its 4f electrons held in the core, so their moment and levels are left out. Its PAW file is pslibrary's, regenerated with an added f projector that was set by agreement with VASP.", "The gap in r²SCAN+rVV10 is usually too narrow, but the 4f levels that are left out, above all Pr's and Tb's, can really lie inside a wide gap, and make the real one narrower still."], "structure": {"cell": {"a": 6.594, "b": 7.737, "c": 9.092, "alpha": 95.58, "beta": 111.93, "gamma": 94.37}, "sites": [["N", "2i", 0.0686, 0.376, 0.4104], ["H", "2i", 0.0164, 0.8244, 0.7823], ["H", "2i", 0.0385, 0.778, 0.4505], ["H", "2i", 0.0665, 0.4348, 0.9071], ["H", "2i", 0.1057, 0.2384, 0.8862], ["H", "2i", 0.2444, 0.2954, 0.2736], ["H", "2i", 0.2472, 0.7386, 0.6288], ["Ho", "2i", 0.3799, 0.7657, 0.2153], ["C", "2i", 0.0971, 0.6784, 0.5286], ["C", "2i", 0.1285, 0.2375, 0.3203], ["C", "2i", 0.1632, 0.5394, 0.4349], ["C", "2i", 0.2384, 0.0997, 0.4216], ["C", "2i", 0.3893, 0.0367, 0.9833], ["C", "2i", 0.4168, 0.5301, 0.9243], ["O", "2i", -0.0027, 0.6838, 0.0967], ["O", "2i", 0.2437, 0.956, 0.3485], ["O", "2i", 0.2796, 0.9904, 0.0616], ["O", "2i", 0.3044, 0.5832, 0.3802], ["O", "2i", 0.2825, 0.6267, 0.9465], ["O", "2i", 0.3147, 0.1365, 0.5713], ["O", "2i", 0.3372, 0.1387, 0.8788], ["O", "2i", 0.425, 0.4757, 0.7931]], "relaxed_in": "r²SCAN+rVV10", "starting_structure": "a measured one from the Crystallography Open Database"}, "values": {"filled_shells": {"N 2p": {"electrons_per_atom": 3.1, "centre_eV": -4.55, "lower_mark_eV": -8.7, "upper_mark_eV": -0.3}, "H 1s": {"electrons_per_atom": 0.5, "centre_eV": -5.37, "lower_mark_eV": -7.9, "upper_mark_eV": -2.1}, "Ho 5d": {"electrons_per_atom": 1.2, "centre_eV": -4.29, "lower_mark_eV": -7.5, "upper_mark_eV": -1.0}, "C 2p": {"electrons_per_atom": 2.2, "centre_eV": -5.6, "lower_mark_eV": -9.3, "upper_mark_eV": -2.3}, "O 2p": {"electrons_per_atom": 4.7, "centre_eV": -3.27, "lower_mark_eV": -7.2, "upper_mark_eV": -0.6}}, "shares_within_0.3_eV_of_the_valence_band_top_percent": {"O 2p": 62, "N 2p": 18, "C 2p": 11, "H 1s": 4, "Ho 5d": 1, "the rest": 4}, "shares_within_0.3_eV_of_the_conduction_band_bottom_percent": {"C 2p": 47, "O 2p": 46, "Ho 5d": 2, "H 1s": 1, "the rest": 4}, "shares_of_the_highest_filled_state_percent": {"O 2p": 54, "N 2p": 23, "C 2p": 12, "H 1s": 7, "Ho 5d": 1, "the rest": 4}, "shares_of_the_lowest_empty_state_percent": {"O 2p": 48, "C 2p": 47, "the rest": 4}}, "ground_state": {"method": "r²SCAN+rVV10", "program": "our DFT code", "energy_above_hull_meV_per_atom": 121, "magnetic_order_without_4f_moments": "none"}, "run_times": {"this_property": ["Our DFT code, r²SCAN+rVV10 single point with density of states (44 atoms, 48 k-points, 504-point k-mesh for the density of states): 1.9 min on 16 vCPUs (AMD EPYC)."]}}